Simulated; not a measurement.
{"formula": "KCdF3", "space_group": "Pm-3m", "property": "band gap", "method": {"name": "HSE06, without phonons or spin–orbit coupling, but for the values that name the coupling", "program": "dft", "known_error": "In our tests on ten ionic halides to which it gave 4 to 6 eV, HSE06 was 1.1 to 2.6 eV narrower than the measured band gap."}, "notes": ["The remaining notes are on the crystal's structure and ground state.", "A real form can lie above another if it is made at high pressure or temperature. DFT can also misrank two forms, as r²SCAN puts rutile above anatase, and hcp Co above bcc."], "structure": {"cell": {"a": 4.386}, "sites": [["K", "1a", 0, 0, 0], ["Cd", "1b", 0.5, 0.5, 0.5], ["F", "3c", 0, 0.5, 0.5]], "relaxed_in": "r²SCAN", "starting_structure": "a calculated one from the Materials Project"}, "values": {"band_gap_eV": 5.11, "gap_type": "indirect", "valence_top_at": "R", "conduction_bottom_at": "Γ", "least_direct_gap_eV": 7.07, "least_direct_gap_at": "Γ", "band_gap_with_spin_orbit_eV": 5.1}, "ground_state": {"method": "r²SCAN", "program": "dft", "energy_above_hull_meV_per_atom": 27, "band_gap_eV": 3.84, "magnetic_order": "none"}, "notes_on_the_results": {"notes": ["The gap with spin–orbit coupling is HSE06's, less the 0.01 eV that the coupling takes from the gap in r²SCAN on this structure.", "The remaining notes are on the crystal's structure and ground state.", "The crystal lies 27 meV per atom above another structure of this formula, a measured one (COD 1530090) in space group Pnma."]}, "run_times": {"this_property": ["HSE06 single point with band energies (5 atoms, 54 k-points, bands at 1 k-point): 11 s on 16 vCPUs (AMD EPYC).", "r²SCAN+SOC single point with band energies (5 atoms, 108 k-points, with a search for the band edges over many further k-points): 8 s on 16 vCPUs (AMD EPYC).", "Together these used 5.1 vCPU-minutes.", "Of these, the runs added for a study of the band edges with spin–orbit coupling (methods run: r²SCAN+SOC) used 2.1 vCPU-minutes.", "A calculation may also rest on runs that weren't added for it."]}}